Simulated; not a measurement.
{"title": "SiH₃CH₃(g) → SiH₂CH₃* + H*, at two neighbouring top atoms (bare Si and bare Si) on otherwise H-covered Si(111)", "sort": "dissociative adsorption", "process": "epitaxy on Si from the vapour, or its doping, pretreatment or contamination", "equation": "SiH₃CH₃(g) → SiH₂CH₃* + H*", "surface": "H-covered Si(111): unreconstructed. Each dangling bond bears H, except at the reacting site. The site is two neighbouring top atoms (Si and Si), which are bare. What it costs to uncover a site isn't counted. In the equation, * marks a group on the surface.", "molecules": ["methylsilane"], "series": [{"series": "dissociative adsorption, as the face changes (reaction: SiH₃CH₃(g) → SiH₂CH₃* + H*; crystal: Si; cover of the other sites: H)", "what_changes": "the face", "here": "(111), at two neighbouring top atoms (bare Si and bare Si)"}, {"series": "dissociative adsorption, as the reaction changes (crystal: Si; face: (111); cover of the other sites: H; at two neighbouring top atoms (bare Si and bare Si))", "what_changes": "the reaction", "here": "SiH₃CH₃(g) → SiH₂CH₃* + H*"}], "method": {"slab": "The slab has 8 atomic layers, and was built at the bulk's r²SCAN+rVV10 lattice constants. Its lowest two layers are held, as is the underside's ending of H. The top's reconstruction and cover were chosen, and weren't tested against others. For this record DFT relaxed all but the 27 held atoms of the slab's 88 (Si₇₂H₁₆), in a periodic cell of 11.53 by 11.53 Å at 120° (1.15 nm²) that is 30 Å high.", "dft": "Plane-wave PAW DFT in our DFT code, with a cutoff of 510 eV (around which the plane waves fade out), a 2×2 mesh of k-points shifted from Γ by 0.5 and 0.5 of a step, Gaussian smearing of 0.02 eV and a dipole correction. Each gas is one molecule in a box, at the same cutoff. Structures were converged on r²SCAN+rVV10's own forces, to 0.03 eV/Å unless a doubt says otherwise, by our optimiser, in which a learned potential only chooses the next point. Each energy is then a single point with a search for lower electronic states, magnetic ones included. The values in HSE06-D3(BJ), rev-vdW-DF2 and RPBE are such single points on r²SCAN+rVV10's structures, and not those methods' own minima or saddles. RPBE has no dispersion term, so can put a state that dispersion binds, as it does a large adsorbed molecule, far too high.", "search": "Paths were searched with the potential PET-MAD (PET-MAD-S 1.6, learned from r²SCAN without spin), with D3(BJ) added. From 2 choices of reacting atoms it relaxed 112 poses with the bonds half made, tried to climb from 18 of them to saddles, and drove the bonds from 10 other starts, and found 9 paths, repeats included. 3 of the lowest paths were then tried in DFT. The record gives one that runs downhill from the gas if there is one, and otherwise the lowest, preferring those without side reactions. Each saddle has a negative curvature in DFT, and was followed down on both sides. A lower path, or another reaction altogether, may exist. Any barrier between the gas and the path's start wasn't searched for in DFT.", "zero_point_terms": "They are harmonic, from the vibrations of 15 atoms at and around the reacting bonds, with all the others held. Each is for r²SCAN+rVV10's own states, and needn't suit a method whose value is between others."}, "known_errors": ["This sort of step missed our check against measurements. Against 3 measured activation energies of hydrides' and HCl's sticking on Si(001) and Ge(001), with zero-point terms added and the lowest of our mechanisms for each, r²SCAN+rVV10 was off by 0.33 eV on average (98% of their mean size), and too low in each. On the same structures the error was 0.26 eV (77%) in HSE06-D3(BJ), 0.21 eV (62%) in rev-vdW-DF2, 0.19 eV (57%) in RPBE. An apparent activation energy of sticking is only a rough measure of the saddle's energy from the gas.", "In 94 random steps of this kind, a second search with two to four times the tries found a path more than 0.1 eV lower, or one with no barrier, in 6, where barriers averaged 1.0 eV. Six slower ones hadn't ended, and neither search can find a mechanism that wasn't among its routes.", "On our structures, mostly of non-metals, VASP's single points repeated 133 of r²SCAN+rVV10's barriers to 0.008 eV on average (1% of their mean size), and 159 reaction energies to 0.012 eV (1%). A finer k-mesh moved such values by under 0.01 eV on average (under 1%), and by 0.17 eV at most.", "Energies are electronic ones, extrapolated to no smearing, with no zero-point, thermal or entropy terms and no spin–orbit coupling. They hold for this slab and coverage, and the slab's size wasn't varied for this case."], "reacting_bonds": {"site_and_mechanism": "SiH₂CH₃ goes to a surface Si atom and H to the other", "bonds_to_form": ["Si89–Si1", "H94–Si5"], "bonds_to_break": ["Si89–H94"]}, "outcome": "One saddle was found on the path.", "values": [{"quantity": "barrier", "definition": "The energy of the saddle less that of the path's start.", "eV": {"r²SCAN+rVV10": 0.14, "HSE06-D3(BJ)": 0.17, "rev-vdW-DF2": 0.15, "RPBE": 0.12}, "agreement": "The slab's 3 methods with dispersion span 0.03 eV, or 21% of r²SCAN+rVV10's value.", "zero_point_term_to_add_eV": {"r²SCAN+rVV10": -0.03}}, {"quantity": "saddle's energy from the gas", "definition": "The energy of the saddle less that of the reactants apart. It's negative where the saddle lies below the gas's level.", "eV": {"r²SCAN+rVV10": -0.12, "HSE06-D3(BJ)": -0.23, "rev-vdW-DF2": -0.36, "RPBE": 0.19}, "agreement": "The slab's 3 methods with dispersion agree on the sign, and span 0.24 eV, or 200% of r²SCAN+rVV10's value. RPBE, without dispersion, has the opposite sign to r²SCAN+rVV10.", "zero_point_term_to_add_eV": {"r²SCAN+rVV10": -0.02}}, {"quantity": "reverse barrier", "definition": "The energy of the saddle less that of the path's end.", "eV": {"r²SCAN+rVV10": 2.39, "HSE06-D3(BJ)": 2.45, "rev-vdW-DF2": 2.18, "RPBE": 2.16}, "agreement": "The slab's 3 methods with dispersion span 0.27 eV, or 11% of r²SCAN+rVV10's value.", "zero_point_term_to_add_eV": {"r²SCAN+rVV10": -0.07}}, {"quantity": "largest rise", "definition": "Each method's own largest rise from one state to a later one, between the reactants and the products, among the states that it calculated. In r²SCAN+rVV10 it's from the path's start to the saddle.", "eV": {"r²SCAN+rVV10": 0.14, "HSE06-D3(BJ)": 0.17, "rev-vdW-DF2": 0.15, "RPBE": 0.19}, "agreement": "The slab's 3 methods with dispersion span 0.03 eV, or 21% of r²SCAN+rVV10's value.", "zero_point_term_to_add_eV": {"r²SCAN+rVV10": -0.03}}, {"quantity": "adsorption energy", "definition": "The energy of the path's start less that of the reactants apart. It's negative where the gas binds, before it reacts. Only places near the reacting sites were searched.", "eV": {"r²SCAN+rVV10": -0.27, "HSE06-D3(BJ)": -0.4, "rev-vdW-DF2": -0.51, "RPBE": 0.06}, "agreement": "The slab's 3 methods with dispersion agree on the sign, and span 0.24 eV, or 89% of r²SCAN+rVV10's value. RPBE, without dispersion, has the opposite sign to r²SCAN+rVV10.", "zero_point_term_to_add_eV": {"r²SCAN+rVV10": 0.01}}, {"quantity": "reaction energy", "definition": "The energy of the path's end less that of the reactants apart. It's negative where the step releases energy. The product is the minimum in which this path ends, and may not be the lowest.", "eV": {"r²SCAN+rVV10": -2.51, "HSE06-D3(BJ)": -2.68, "rev-vdW-DF2": -2.54, "RPBE": -1.97}, "agreement": "The slab's 3 methods with dispersion agree on the sign, and span 0.17 eV, or 7% of r²SCAN+rVV10's value. RPBE, without dispersion, has the same sign as r²SCAN+rVV10.", "zero_point_term_to_add_eV": {"r²SCAN+rVV10": 0.05}}], "rate_constants": {"about": "log₁₀ of rates in s⁻¹ over one saddle at one site, by harmonic transition-state theory. Each takes its method's energies, and r²SCAN+rVV10's quantum vibrations of the atoms that the zero-point terms cover, with those under 50 cm⁻¹ raised to that. The spread is that of the methods with dispersion. It isn't the whole error, since tunnelling, other paths, anharmonic motion and the other atoms' entropy are left out. None is given where a barrier is too low for the theory, or from a molecule that the method binds by under 3kT. They haven't been checked against measurements, and aren't rates of growth or etching.", "tables": [{"of": "From the gas over the saddle. It's for a free site and an ideal gas at 1 Torr, and holds while adsorbed molecules mostly desorb again. None is given where they would mostly fill the site.", "rates": [{"celsius": 400, "log10_per_second": {"r²SCAN+rVV10": 2.5, "HSE06-D3(BJ)": 3.3, "rev-vdW-DF2": 4.3, "RPBE": 0.2}, "spread_in_decades": 1.8}, {"celsius": 600, "log10_per_second": {"r²SCAN+rVV10": 2.4, "HSE06-D3(BJ)": 3.0, "rev-vdW-DF2": 3.8, "RPBE": 0.6}, "spread_in_decades": 1.4}, {"celsius": 800, "log10_per_second": {"r²SCAN+rVV10": 2.4, "HSE06-D3(BJ)": 2.9, "rev-vdW-DF2": 3.6, "RPBE": 1.0}, "spread_in_decades": 1.2}, {"celsius": 1000, "log10_per_second": {"r²SCAN+rVV10": 2.5, "HSE06-D3(BJ)": 2.9, "rev-vdW-DF2": 3.4, "RPBE": 1.2}, "spread_in_decades": 0.9}]}, {"of": "From the path's start over the saddle. The molecule can desorb instead, so this doesn't rank gases by how readily they react.", "rates": [{"celsius": 400, "log10_per_second": {"r²SCAN+rVV10": 10.9, "HSE06-D3(BJ)": 10.7, "rev-vdW-DF2": 10.9, "RPBE": null}, "spread_in_decades": 0.2}, {"celsius": 600, "log10_per_second": {"r²SCAN+rVV10": 11.1, "HSE06-D3(BJ)": 11.0, "rev-vdW-DF2": 11.1, "RPBE": null}, "spread_in_decades": 0.1}, {"celsius": 800, "log10_per_second": {"r²SCAN+rVV10": null, "HSE06-D3(BJ)": 11.1, "rev-vdW-DF2": 11.3, "RPBE": null}}, {"celsius": 1000, "log10_per_second": {"r²SCAN+rVV10": null, "HSE06-D3(BJ)": 11.3, "rev-vdW-DF2": 11.3, "RPBE": null}}]}, {"of": "Backwards from the path's end over the saddle.", "rates": [{"celsius": 400, "log10_per_second": {"r²SCAN+rVV10": -4.6, "HSE06-D3(BJ)": -5.0, "rev-vdW-DF2": -3.0, "RPBE": -2.8}, "spread_in_decades": 2.0}, {"celsius": 600, "log10_per_second": {"r²SCAN+rVV10": -0.5, "HSE06-D3(BJ)": -0.9, "rev-vdW-DF2": 0.7, "RPBE": 0.8}, "spread_in_decades": 1.6}, {"celsius": 800, "log10_per_second": {"r²SCAN+rVV10": 2.0, "HSE06-D3(BJ)": 1.7, "rev-vdW-DF2": 3.0, "RPBE": 3.1}, "spread_in_decades": 1.3}, {"celsius": 1000, "log10_per_second": {"r²SCAN+rVV10": 3.8, "HSE06-D3(BJ)": 3.5, "rev-vdW-DF2": 4.6, "RPBE": 4.7}, "spread_in_decades": 1.1}]}]}, "notes": ["HSE06-D3(BJ)'s values are less sure, since the program warned of the saddle (dispersion reference change)."], "states": {"about": "All of these are r²SCAN+rVV10's, unless a key names another method. An atom's number is its place in the cell, and a bonded neighbour is any atom within about 1.3 times the sum of the covalent radii, which at a saddle can be a mere contact. Energies count from the surface before the step, with any arriving gas far away. An imaginary wavenumber is from DFT's curvature along a direction that the optimiser's model gave, so its size is a lower limit. Stiff vibrations are the harmonic ones above 1300 cm⁻¹, of the atoms around the reacting bonds alone. Bader's charges are left out where their basins were doubtful, and on a slab with covalent bonds between like atoms, where their signs can mislead. Löwdin's are on another scale, and are too positive by the electrons that their orbitals miss, as their mean shows. Atoms' moments are Hirshfeld's. A slab's gap and edges are those of the whole thin slab at its k-points, surface states and underside included, so they aren't the material's own. Those points omit Γ, so they can overstate even the slab's gap, and serve only to compare states. Where a molecule has no bound empty level, its LUMO is a state of its box. The dipole is the whole cell's, and is positive where its positive end is on top.", "in_order": [{"state": "the surface before the step", "is": "a minimum", "bonded_neighbours_Å": {"Si1": "Si10 2.33, Si14 2.33, Si13 2.33", "Si5": "Si18 2.33, Si14 2.33, Si17 2.33"}, "loewdin_charges_e": {"Si1": 0.03, "Si5": 0.03, "mean of all atoms": 0.04}, "moments_muB": {"cell": 0.0, "Si1": -0.58, "Si5": 0.58}, "gap_eV": {"r²SCAN+rVV10": 1.05, "HSE06-D3(BJ)": 1.42}, "band_edges_from_the_vacuum_eV": {"r²SCAN+rVV10": {"highest_filled": -5.02, "lowest_empty": -3.98}, "HSE06-D3(BJ)": {"highest_filled": -5.24, "lowest_empty": -3.82}}, "dipole_e_Å": -0.02}, {"state": "the arriving gas", "is": "a molecule of SiCH₆", "lengths_Å": {"Si89–H94": 1.48}, "stiff_vibrations_per_cm": [1457, 1458, 2216, 2217, 2221, 3039, 3117, 3118], "bonded_neighbours_Å": {"Si89": "H96 1.48, H95 1.48, H94 1.48, C90 1.87", "H94": "Si89 1.48"}, "loewdin_charges_e": {"Si89": 0.74, "H94": -0.1, "mean of all atoms": 0.04}, "homo_lumo_gap_eV": {"r²SCAN+rVV10": 8.06, "HSE06-D3(BJ)": 8.33}}, {"state": "the path's start", "is": "a minimum", "energy_eV": -0.27, "lengths_Å": {"Si89–Si1": 4.37, "H94–Si5": 1.75, "Si89–H94": 1.56}, "stiff_vibrations_per_cm": [1442, 1444, 1923, 2255, 2281, 3037, 3113, 3126], "bonded_neighbours_Å": {"Si1": "Si14 2.36, Si13 2.37, Si10 2.38", "Si5": "H94 1.75, Si14 2.33, Si17 2.34, Si18 2.34", "Si89": "H95 1.47, H96 1.48, H94 1.56, C90 1.85", "H94": "Si89 1.56, Si5 1.75"}, "loewdin_charges_e": {"Si1": -0.24, "Si5": 0.26, "Si89": 0.86, "H94": -0.12, "mean of all atoms": 0.04}, "gap_eV": {"r²SCAN+rVV10": 0.97, "HSE06-D3(BJ)": 1.36}, "dipole_e_Å": 0.44}, {"state": "the saddle", "is": "a saddle", "energy_eV": -0.12, "lengths_Å": {"Si89–Si1": 3.31, "H94–Si5": 1.77, "Si89–H94": 1.62}, "angles_deg": {"H94–Si89–Si1": 65, "Si89–H94–Si5": 177}, "imaginary_wavenumber_per_cm": 64, "stiff_vibrations_per_cm": [1448, 1451, 1558, 2239, 2260, 3023, 3102, 3106], "bonded_neighbours_Å": {"Si1": "Si14 2.33, Si13 2.36, Si10 2.38", "Si5": "H94 1.77, Si14 2.32, Si17 2.34, Si18 2.35", "Si89": "H96 1.48, H95 1.48, H94 1.62, C90 1.87", "H94": "Si89 1.62, Si5 1.77"}, "loewdin_charges_e": {"Si1": -0.16, "Si5": 0.2, "Si89": 0.76, "H94": -0.12, "mean of all atoms": 0.04}, "gap_eV": {"r²SCAN+rVV10": 0.95, "HSE06-D3(BJ)": 1.32}, "dipole_e_Å": 0.22}, {"state": "the path's end", "is": "a minimum", "energy_eV": -2.51, "lengths_Å": {"Si89–Si1": 2.35, "H94–Si5": 1.49, "Si89–H94": 4.16}, "stiff_vibrations_per_cm": [1449, 1453, 2154, 2185, 2189, 3030, 3111, 3121], "bonded_neighbours_Å": {"Si1": "Si14 2.35, Si89 2.35, Si10 2.35, Si13 2.35", "Si5": "H94 1.49, Si18 2.34, Si17 2.35, Si14 2.35", "Si89": "H95 1.49, H96 1.49, C90 1.87, Si1 2.35", "H94": "Si5 1.49"}, "loewdin_charges_e": {"Si1": 0.0, "Si5": 0.15, "Si89": 0.6, "H94": -0.06, "mean of all atoms": 0.04}, "gap_eV": {"r²SCAN+rVV10": 1.26, "HSE06-D3(BJ)": 1.68}, "dipole_e_Å": 0.1}]}, "structures": {"about": "Positions in Å of the reacting groups and the atoms that hold them, with the vacuum along +z. The slab is periodic in its plane, so two bonded atoms may be printed a cell apart. The minima and saddles are r²SCAN+rVV10's.", "the path's start": "Si1 0.00 2.22 18.07; Si5 1.92 5.49 17.32; Si10 0.01 0.12 16.95; Si13 -1.81 3.26 16.94; Si14 1.82 3.20 16.93; Si17 -0.05 6.67 16.85; Si18 3.89 6.69 16.91; Si89 2.00 5.23 20.51; C90 3.01 6.64 21.15; H91 3.27 6.47 22.20; H92 3.94 6.74 20.58; H93 2.46 7.58 21.09; H94 1.64 5.60 19.05; H95 2.72 3.94 20.42; H96 0.67 5.09 21.14", "the saddle": "Si1 0.07 2.30 17.92; Si5 1.89 5.45 17.40; Si10 0.01 0.11 16.99; Si13 -1.83 3.30 16.93; Si14 1.88 3.22 16.79; Si17 -0.03 6.66 16.87; Si18 3.86 6.67 16.97; Si89 0.92 4.27 20.43; C90 1.43 5.85 21.30; H91 1.29 5.76 22.38; H92 2.48 6.08 21.11; H93 0.83 6.69 20.95; H94 1.35 4.81 18.97; H95 1.81 3.15 20.81; H96 -0.51 4.00 20.70", "the path's end": "Si1 0.00 2.22 17.70; Si5 1.93 5.56 17.65; Si10 0.00 0.01 16.90; Si13 -1.91 3.32 16.91; Si14 1.92 3.33 16.92; Si17 0.00 6.66 16.90; Si18 3.85 6.66 16.89; Si89 -0.03 2.05 20.05; C90 0.27 3.66 20.96; H91 0.08 3.52 22.02; H92 1.31 3.98 20.84; H93 -0.38 4.45 20.59; H94 1.95 5.59 19.15; H95 1.00 1.05 20.44; H96 -1.36 1.48 20.41"}, "run_times": ["relaxations with the learned potential PET-MAD and D3(BJ) (88 atoms): 55 s on 8 vCPUs (AMD EPYC).", "r²SCAN+rVV10 relaxation in our DFT code, with the learned potential PET-MAD choosing the steps, 8 runs (88 to 96 atoms): 64 to 278 s each on 16 vCPUs (AMD EPYC, Intel Xeon).", "r²SCAN+rVV10 single point in our DFT code, with a search for lower electronic states, 11 runs (88 to 96 atoms): 138 to 249 s each on 16 vCPUs (AMD EPYC).", "search for the step's paths with the learned potential PET-MAD and D3(BJ) (96 atoms): 1,571 s on 16 vCPUs (AMD EPYC).", "r²SCAN+rVV10 relaxation of a molecule in our DFT code, with the learned potential PET-MAD choosing the steps (8 atoms): 19 s on 8 vCPUs (AMD EPYC).", "r²SCAN+rVV10 single point of a molecule in our DFT code, with a search for lower electronic states (8 atoms): 18 s on 8 vCPUs (AMD EPYC).", "r²SCAN+rVV10 search for saddles and their ends in our DFT code, with the learned potential PET-MAD choosing the steps (96 atoms): 1,435 s on 16 vCPUs (AMD EPYC).", "rev-vdW-DF2 single point of a molecule in our DFT code, with a search for lower electronic states (8 atoms): 14 s on 8 vCPUs (AMD EPYC).", "RPBE single point of a molecule in our DFT code, with a search for lower electronic states (8 atoms): 9 s on 8 vCPUs (AMD EPYC).", "HSE06-D3(BJ) single point of a molecule in our DFT code, with a search for lower electronic states (8 atoms): 14 s on 8 vCPUs (AMD EPYC).", "rev-vdW-DF2 single point in our DFT code, with a search for lower electronic states (88 atoms): 106 s on 16 vCPUs (AMD EPYC).", "RPBE single point in our DFT code, with a search for lower electronic states (88 atoms): 96 s on 16 vCPUs (AMD EPYC).", "HSE06-D3(BJ) single point in our DFT code, with a search for lower electronic states (88 atoms): 16 s on one H200.", "rev-vdW-DF2 single points on 3 structures in our DFT code, with a search for lower electronic states (96 atoms): 293 s on 16 vCPUs (AMD EPYC).", "RPBE single points on 3 structures in our DFT code, with a search for lower electronic states (96 atoms): 270 s on 16 vCPUs (AMD EPYC).", "HSE06-D3(BJ) single points on 3 structures in our DFT code, with a search for lower electronic states (96 atoms): 46 s on one H200.", "r²SCAN+rVV10 force constants by finite differences in our DFT code, 4 runs (88 to 96 atoms): 682 to 1,219 s each on 16 vCPUs (AMD EPYC).", "r²SCAN+rVV10 force constants by finite differences in our DFT code (8 atoms): 98 s on 8 vCPUs (AMD EPYC)."]}